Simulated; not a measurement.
{"formula": "Sr3Ca4Sn4", "space_group": "Immm", "property": "electric field gradients and quadrupole couplings", "method": {"name": "r²SCAN", "program": "dft", "known_error": "In our tests on 74 crystals, 83 quadrupole couplings of various elements lay typically 10% from the measured ones, and within 25% four times in five, though small ones can be far off."}, "notes": ["The gradients are for atoms at rest. Vzz is the tensor's principal value of largest size. A coupling is the size of eQVzz/h, for the isotope's tabulated quadrupole moment Q (Stone, IAEA, INDC(NDS)-0833, 2021). A site's number counts its element's sites in the structure's order.", "Spin–orbit coupling is left out, which can move the gradients at and beside Sn. In our tests it moved some heavy elements' by next to nothing, and Bi's in Bi₂Se₃ by over half."], "caution": "Some of these results are doubtful; see the notes after them.", "values": {"sites": {"Sr1": {"Vzz_1e21_V_per_m2": 2.89, "asymmetry": 0.06, "isotope": "87Sr", "quadrupole_coupling_size_MHz": 21.3, "highest_NQR_line_MHz": 3.56}, "Sr2": {"Vzz_1e21_V_per_m2": -3.1, "asymmetry": 0.18, "isotope": "87Sr", "quadrupole_coupling_size_MHz": 22.9, "highest_NQR_line_MHz": 3.8}, "Ca": {"Vzz_1e21_V_per_m2": -1.37, "asymmetry": 0.91, "Vzz_axis": "towards a neighbouring Sn", "isotope": "43Ca", "quadrupole_coupling_size_MHz": 1.35, "highest_NQR_line_MHz": 0.264}, "Sn1": {"Vzz_1e21_V_per_m2": 27.6, "asymmetry": 0.36}, "Sn2": {"Vzz_1e21_V_per_m2": 6.47, "asymmetry": 0.34}}}, "structure": {"cell": {"a": 5.211, "b": 8.359, "c": 17.514}, "sites": [["Sr", "2a", 0, 0, 0], ["Sr", "4j", 0.5, 0, 0.3931], ["Ca", "8l", 0, 0.2907, 0.3261], ["Sn", "4h", 0, 0.1827, 0.5], ["Sn", "4i", 0, 0, 0.2103]], "relaxed_in": "r²SCAN", "starting_structure": "a calculated one from the Alexandria database"}, "ground_state": {"method": "r²SCAN", "program": "dft", "energy_above_hull_meV_per_atom": 64, "magnetic_order": "none"}, "notes_on_the_results": {"notes": ["Where the asymmetry is near 1, Vzz's sign and axis say little.", "The remaining notes are on the crystal's structure and ground state.", "In r²SCAN, a gap as narrow as this crystal's is often half the real one, or less."]}, "run_times": {"this_property": ["r²SCAN single point with electric field gradients (11 atoms, 120 k-points): 26 s on 4 vCPUs (Intel Xeon)."]}}